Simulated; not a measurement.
{"formula": "ZnInVF6", "space_group": "C2", "property": "dielectric response", "method": {"name": "r²SCAN+U (U = 1 eV on V) finite displacements for the vibrations and the Born charges, by forces and Berry phases, and HSE06 perturbation theory for the electronic permittivity, at 0 K, in its magnetic order", "program": "dft", "known_error": "In our tests of this method on magnetic insulators in which HSE06 gave a value, most of them with a U, the electronic permittivity was typically 5% from the measured one (12 crystals, whose mean errors reached 10%), and the static one typically 7% (15, many measured at room temperature, whose mean errors reached 21%)."}, "notes": ["Perturbation theory here doesn't take r²SCAN with spin, so the electronic permittivity is HSE06's, on the same structure.", "The indices and the reflectance, at normal incidence, hold well below the gap and above the vibrations, and the polarisability is by Clausius and Mossotti's relation. A single permittivity is a mean over directions, and the single index and the reflectance follow from the mean electronic permittivity. The principal indices are listed lowest first, and the birefringence is their spread.", "Tensors have x along a and y in the plane of a and b, and a Born tensor is that of the atom at its site's listed position, with a row for each direction of the field. An element's sites are numbered in the structure's order.", "The listed frequencies are harmonic, at Γ and transverse, with each degenerate set given once. Stability away from Γ wasn't calculated.", "The static permittivity is for a cell that keeps its shape, so it leaves out any part from a piezoelectric strain.", "The remaining notes are on the crystal's structure and ground state.", "In our tests on five chlorides and bromides, the gap in r²SCAN with a U was up to 1.5 eV too narrow. We have tested no fluoride, whose gap may be several eV too narrow.", "r²SCAN+U can choose the wrong magnetic order, or give one to a crystal that really has none.", "With a U, an order of the d orbitals can distort a crystal far more than it really does."], "caution": "The crystal's structure or ground state is in some doubt; see the notes after the results.", "values": {"static_permittivity": 14.3, "electronic_permittivity": 2.55, "ionic_permittivity": 11.7, "refractive_index": 1.6, "principal_refractive_indices": [1.59, 1.598, 1.607], "birefringence": 0.017, "reflectance_below_the_gap": 0.053, "electronic_polarisability_Å3_per_formula_unit": 11.9, "static_permittivity_tensor": [[16.2, 0, 0.1], [0, 10.4, 0], [0.1, 0, 16.2]], "electronic_permittivity_tensor": [[2.56, 0, 0.03], [0, 2.55, 0], [0.03, 0, 2.55]], "born_charges_e": [{"site": "Zn", "mean": 2.3, "tensor": [[2.47, 0, -0.02], [0, 2.58, 0], [0.07, 0, 1.86]]}, {"site": "In", "mean": 1.79, "tensor": [[1.54, 0, -0.02], [0, 1.5, 0], [-0.04, 0, 2.32]]}, {"site": "V", "mean": 3.39, "tensor": [[3.68, 0, 0.22], [0, 3.46, 0], [0.19, 0, 3.02]]}, {"site": "F1", "mean": -1.27, "tensor": [[-1.17, 0.25, -0.63], [0.09, -1.45, 0.2], [-0.55, 0.25, -1.2]]}, {"site": "F2", "mean": -1.23, "tensor": [[-1.22, -0.14, 0.06], [-0.23, -1.31, -0.56], [-0.01, -0.58, -1.17]]}, {"site": "F3", "mean": -1.23, "tensor": [[-1.46, 0.04, 0.48], [0.03, -1.01, 0.4], [0.44, 0.39, -1.24]]}], "infrared_active_frequencies_cm-1": [46, 48, 58, 98, 105, 115, 150, 162, 183, 193, 196, 229, 244, 254, 307, 323, 331, 368, 375, 415, 460, 484, 501, 502], "permittivity_that_each_adds": [3.29, 1.69, 3.98, 0.11, 0.1, 0.04, 0.21, 0.02, 0.28, 0.23, 0.03, 0.25, 0.02, 0.02, 0.08, 0.32, 0.09, 0.07, 0.25, 0.0, 0.21, 0.19, 0.23, 0.0], "other_optical_frequencies_cm-1": [], "highest_polar_longitudinal_frequency_cm-1": 581}, "structure": {"cell": {"a": 5.393, "b": 9.181, "c": 5.9, "beta": 90.64}, "sites": [["Zn", "2a", 0, 0, 0], ["In", "2b", 0, 0.6768, 0.5], ["V", "2a", 0, 0.3373, 0], ["F", "4c", 0.1194, 0.1741, 0.1834], ["F", "4c", 0.182, 0.4732, 0.1853], ["F", "4c", 0.1958, 0.8531, 0.184]], "relaxed_in": "r²SCAN+U (U = 1 eV on V)", "starting_structure": "a calculated one from the Alexandria database"}, "ground_state": {"method": "r²SCAN+U", "program": "dft", "energy_above_hull_meV_per_atom": 49, "magnetic_order": "ferromagnetic", "kind_of_order_is_decided_in_this_method": false}, "notes_on_the_results": {"notes": ["Of the 11.7 that the ions add to the mean permittivity, 3.98 comes from the vibration at 58 cm⁻¹ (kinetic energy 64% In and 26% F), 3.29 from that at 46 cm⁻¹ (64% In and 24% F) and 1.69 from that at 48 cm⁻¹ (64% In, 20% F and 11% Zn). The polar vibrations' mean frequency, weighted by what each adds and taken over inverse squares, is 58 cm⁻¹.", "The lowest optical vibration's kinetic energy is 64% In and 24% F, and the highest one's 100% F.", "For comparison, the crystal was relaxed again and calculated wholly in PBEsol, with a U of 2.4 eV on V. Its volume there is 0.9% smaller. Its gap on the k-mesh is then 1.66 eV. That gives a mean electronic permittivity of 2.88 and a static one of 14.7, with the lowest vibration at 46 cm⁻¹. That relaxation, and any run in PBEsol with phonons or Berry phases, count in this record's times, but not in its values.", "The remaining notes are on the crystal's structure and ground state.", "The crystal's relaxation began in space group P312 with 9 atoms in the primitive cell, and didn't keep that symmetry.", "The magnetic order is undecided, since the lowest states are too close to rank with confidence.", "The gap depends on the order: in r²SCAN+U and on the same k-points, another state, with opposed spins and no net moment, has a gap that is 0.13 eV wider."]}, "run_times": {"this_property": ["r²SCAN+U finite-difference Γ-point phonons with their ground state (9 atoms, 90 k-points, spin-polarised): 10 min on 16 vCPUs (Intel Xeon).", "r²SCAN+U single point with Berry-phase polarisation, 7 runs (9 atoms, 180 k-points, spin-polarised): 77 to 93 s each on 4 vCPUs (Intel Xeon), summing to 9.5 min.", "r²SCAN+U single point with Berry-phase polarisation, 24 runs (9 atoms, 180 k-points, spin-polarised): 14 to 44 s each on 16 vCPUs, summing to 12 min.", "HSE06 single point (9 atoms, 32 k-points, spin-polarised): 2.7 min on 16 vCPUs (Intel Xeon).", "HSE06 DFPT permittivity and Born charges with their ground state (9 atoms, 32 k-points, further k-points of its own for the field's response, spin-polarised): 4.5 min on 16 vCPUs (Intel Xeon).", "PBEsol+U single point, 4 runs (9 atoms, spin-polarised): from 8 s (32 k-points, light settings) to 15 s (60 k-points) on 4 vCPUs (AMD EPYC), summing to 43 s.", "PBEsol+U search for the lowest filling of the orbitals, 2 runs (9 atoms, 3×3×3 k-mesh, spin-polarised, light settings): 8 to 23 s each on 4 vCPUs (AMD EPYC).", "PBEsol+U relaxation (9 atoms, 60 k-points, spin-polarised, 8 steps): 43 s on 4 vCPUs (AMD EPYC).", "PBEsol+U relaxation (9 atoms, 256 k-points, spin-polarised, 2 steps): 17 s on 16 vCPUs (AMD EPYC).", "PBEsol+U single point with band energies (9 atoms, 256 k-points, bands at 136 k-points, spin-polarised): 17 s on 16 vCPUs (AMD EPYC).", "PBEsol+U single point with band energies, 2 runs (9 atoms, 256 k-points, spin-polarised): 32 s (bands at 35 k-points) and 37 s (bands at 46 k-points) on 4 vCPUs (AMD EPYC).", "PBEsol+U DFPT Γ-point phonons, permittivity and Born charges with their ground state (9 atoms, 5×5×5 k-mesh, 6×6×6 k-mesh for the field's response in a reduced basis, 8×8×8 k-mesh for the sum of the electric susceptibility, spin-polarised): 6.3 min on 16 vCPUs (Intel Xeon).", "Together these used 10 vCPU-hours."]}}